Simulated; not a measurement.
{"formula": "CeInGa2I6", "space_group": "R3", "property": "refractive index and optical absorption", "method": {"name": "r²SCAN+U by independent particles, moved to HSE06's gap, without excitons, local fields, phonons or spin–orbit coupling", "program": "dft", "known_error": "We have no test on magnets, and in our tests on 54 other crystals with direct gaps over 1.2 eV, it missed the refractive index measured below the gap by 3% on average."}, "notes": ["In a magnet one shift for all transitions is crude, and those within an ion's own shell, which colour many such crystals, are missing. If p, d or f levels of I form a band edge, spin–orbit coupling mixes them, which can brighten a weak or forbidden transition, though not one that parity forbids. r²SCAN+U misplaces the f levels of Ce, so the transitions from or to them are unreliable.", "Spin–orbit coupling, which is left out, splits a partly filled f shell, and may change the gap and this spectrum markedly.", "The onsets share the error of HSE06's gap. We have no test on such magnets, and in our tests on 44 magnetic insulators of 3d metals HSE06 missed the measured gap by 0.7 eV on average.", "The remaining notes are on the crystal's structure and ground state.", "In our tests on UO₂, CeO₂ and CeF₃, the gap in r²SCAN+U was about 1 to 3 eV too narrow (against the measured gaps in Chen and Kaltsoyannis, J. Phys. Chem. C 126, 11426, 2022; Lukens et al., Chemical Science, 2023; and Itoh et al., Journal of Luminescence, 2009).", "r²SCAN+U can choose the wrong magnetic order, or give one to a crystal that really has none."], "caution": "The crystal's structure or ground state is in some doubt; see the notes after the results.", "values": {"refractive_index_at_long_wavelengths": 2.13, "electronic_permittivity": 4.55, "refractive_index_at_589_nm": 2.24, "refractive_index_at_589_nm_by_polarisation": {"across c": 2.24, "along c": 2.23}, "birefringence_at_long_wavelengths": 0.002, "birefringence_at_589_nm": 0.003, "abbe_number": 15, "onset_of_direct_absorption_at_1_per_μm_eV": 3.32, "onset_above_band_gap_eV": 0.61, "onset_of_direct_absorption_at_10_per_μm_eV": 4.24, "direct_absorption_at_589_nm_per_μm": 0, "efficiency_of_an_ideal_solar_cell_0.5_μm_thick_by_direct_absorption_percent": 2.5}, "structure": {"cell": {"a": 8.233, "c": 22.56}, "sites": [["Ce", "3a", 0, 0, 0], ["In", "3a", 0, 0, 0.4925], ["Ga", "3a", 0, 0, 0.186], ["Ga", "3a", 0, 0, 0.6794], ["I", "9b", 0.0166, 0.3346, 0.5934], ["I", "9b", 0.0484, 0.6946, 0.7558]], "relaxed_in": "r²SCAN+U (U = 1 eV on Ce)", "starting_structure": "a calculated one from the Alexandria database"}, "ground_state": {"method": "r²SCAN+U", "program": "dft", "energy_above_hull_meV_per_atom": 85, "magnetic_order": "ferromagnetic", "kind_of_order_is_decided_in_this_method": false}, "notes_on_the_results": {"notes": ["Every transition is moved up by 1.37 eV, which makes the least direct gap 2.87 eV, as in HSE06. The band gap in HSE06 is 2.70 eV, and without a phonon or the flip of a spin nothing is absorbed between the two.", "The transition across r²SCAN+U's least direct gap, at Γ, is forbidden or nearly so: its Kane energy 2|p|²/m is under 0.01 eV. The first transition at that point whose mean Kane energy is 1 eV or more lies 1.24 eV higher.", "Direct absorption that is under 1 per μm, but can still matter in a thick piece, begins at the least direct gap of 2.87 eV.", "The polarisations' onsets lie close together: their spread, from where one reaches 1 per μm to where all do, is 0.01 eV.", "Up to 10 eV, the mean ε₂, smoothed by 0.1 eV, has a peak of 9.4 at 5.9 eV.", "Sunlight (AM1.5G) offers 4.0 mA/cm² above the band gap of 2.70 eV, of which a film 500 nm thick on a mirror, with no reflection at its front, absorbs 1.2 by direct transitions. With only the radiative loss of a perfect absorber with that gap, a film's efficiency would be 2.5%.", "The remaining notes are on the crystal's structure and ground state.", "The magnetic order is undecided, since the lowest states are too close to rank with confidence. The spins lie 8.2 Å or more apart and hardly couple, so they would be paramagnetic at all but the lowest temperatures."]}, "run_times": {"this_property": ["HSE06 single point with band energies (10 atoms, 16 k-points, bands at 2 k-points, spin-polarised): 2.4 min on 16 vCPUs (AMD EPYC).", "r²SCAN+U single point with independent-particle optics, 2 runs (10 atoms, 128 k-points, spin-polarised): 2.8 min (1 k-point for the optics, 36 empty bands) and 11 min (85 empty bands, k·p interpolation between the k-points) on 16 vCPUs (Intel Xeon).", "Together these used 4.5 vCPU-hours."]}}